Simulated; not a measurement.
{"formula": "RaMn2O4", "space_group": "P2_1/m", "property": "altermagnetism and spin splitting", "method": {"name": "r²SCAN+U (U = 1.7 eV on Mn)", "program": "dft", "known_error": "Its classing of a given order agreed with a second analysis for all 137 antiferromagnets in our tests, so it is as sure as the calculated order and structure."}, "notes": ["The values leave out spin–orbit coupling.", "The remaining notes are on the crystal's structure and ground state.", "Nearly all the compounds of Ra from which the hull is built are copies of like elements' compounds, so a missing competing phase is likelier than usual.", "In our tests on oxides, the gap in r²SCAN with a U missed measured ones by 0.5 eV on average, and was about as often too wide as too narrow.", "r²SCAN+U can choose the wrong magnetic order, or give one to a crystal that really has none."], "structure": {"cell": {"a": 5.701, "b": 4.722, "c": 7.693, "beta": 100.63}, "sites": [["Ra", "2e", 0.2257, 0.25, 0.4058], ["Mn", "2e", 0.3492, 0.25, 0.8874], ["Mn", "2e", 0.8463, 0.25, 0.8985], ["O", "2e", 0.0462, 0.25, 0.7175], ["O", "2e", 0.1429, 0.25, 0.0605], ["O", "2e", 0.5617, 0.25, 0.7165], ["O", "2e", 0.6375, 0.25, 0.0642]], "relaxed_in": "r²SCAN+U (U = 1.7 eV on Mn)", "starting_structure": "a guess, made by putting other elements into another crystal's structure, with its cell estimated from like compounds, by learned potentials and a fit to DFT's volumes"}, "values": {"is_altermagnet": false, "largest_spin_moment_within_a_sphere_μB": 3.34}, "ground_state": {"method": "r²SCAN+U", "program": "dft", "energy_above_hull_meV_per_atom": 22, "magnetic_order": "antiferromagnetic"}, "notes_on_the_results": {"notes": ["In the calculated order, spins are opposed in all of the Mn1–Mn2 pairs at 2.82 Å and in all at 2.88 Å. An element's sites are numbered as they come in the structure. The real crystal's pattern can be another.", "It isn't an altermagnet, since a translation takes one spin's atoms to the other's, which makes the two spins' bands the same at every k-point. None of the orders that were searched is one."]}}